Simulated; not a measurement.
{"formula": "V4OF11", "space_group": "P1", "property": "orbital make-up of the electronic states", "method": {"name": "r²SCAN+U (U = 1 eV on V), with Löwdin's projections of the states", "program": "our DFT code", "known_error": "In our tests on eleven compounds of Cr to Ni, VASP's U, which acts on other orbitals than our DFT code's, gave the d states 1 to 9 points more of the valence edge, in one made the lowest empty state another band's, and moved the d states' centre up by up to 0.4 eV and the anion's p down by up to 0.6 in the five where those were compared, while another choice of orbitals often changes a share by 10 to 60% of itself."}, "notes": ["Our DFT code projects the states on free atoms' orbitals, made orthogonal by Löwdin's method, and our own script averages over energy, so counts and shares are approximate.", "A shell's centre is the mean energy of the middle 80% of its filled states, over all its element's atoms, and its marks are the means around their 10% and 90% points. Its count includes its share of the bonds, so a formally empty shell has one too.", "What a shell has below the lowest energy that is counted, as in the 2s bands of N, O and F, is left out, so its count can be short.", "Energies are from the valence-band top, and states are counted down to −12 eV. A shell may have gaps between its marks, so its centre is a mean and needn't be a level. Weight in a distant band can pull a mark far out, and the centre too.", "The U lowers the filled states of the shell that it acts on and raises the empty ones, so these figures depend on its size.", "The shares of the highest filled and the lowest empty state are means over any states that are degenerate with them. Those within 0.3 eV can differ, since a flatter band nearby can outweigh that state.", "The rest of the states lies in shells that aren't named, such as most elements' outer s, or in no orbital, as between the atoms. Most metals' empty p shells aren't projected on, so their neighbours' counts and shares take in part of that weight.", "The remaining notes are on the crystal's structure and ground state.", "In our tests on five chlorides and bromides, the gap in r²SCAN with a U was up to 1.5 eV too narrow. We have tested no fluoride, whose gap may be several eV too narrow.", "r²SCAN+U can choose the wrong magnetic order, or give one to a crystal that really has none."], "caution": "The crystal's structure or ground state is in some doubt; see the notes after the results.", "structure": {"cell": {"a": 5.057, "b": 5.359, "c": 7.389, "alpha": 93.28, "beta": 90.02, "gamma": 90.48}, "sites": [["V", "1a", 0, 0, 0], ["V", "1a", -0.0017, 0.0002, 0.5007], ["V", "1a", 0.4717, 0.4816, 0.506], ["V", "1a", 0.5008, 0.5011, 0.0008], ["O", "1a", 0.222, 0.2933, 0.545], ["F", "1a", 0.108, 0.9891, 0.2499], ["F", "1a", 0.1914, 0.6834, 0.9418], ["F", "1a", 0.296, 0.7971, 0.5584], ["F", "1a", 0.3099, 0.1828, 0.9425], ["F", "1a", 0.389, 0.5013, 0.2496], ["F", "1a", 0.6133, 0.5055, 0.7508], ["F", "1a", 0.689, 0.8199, 0.057], ["F", "1a", 0.7057, 0.2017, 0.4402], ["F", "1a", 0.7839, 0.6939, 0.4513], ["F", "1a", 0.81, 0.3177, 0.0568], ["F", "1a", 0.887, 0.0044, 0.7498]], "relaxed_in": "r²SCAN+U (U = 1 eV on V)", "starting_structure": "a calculated one from the Materials Project"}, "values": {"filled_shells": {"V 3d": {"electrons_per_atom": 2.9, "centre_eV": -2.98, "lower_mark_eV": -6.7, "upper_mark_eV": -0.3}, "O 2p": {"electrons_per_atom": 4.6, "centre_eV": -4.03, "lower_mark_eV": -6.1, "upper_mark_eV": -3.1}, "F 2p": {"electrons_per_atom": 5.6, "centre_eV": -5.17, "lower_mark_eV": -6.8, "upper_mark_eV": -3.8}}, "shares_within_0.3_eV_of_the_valence_band_top_percent": {"V 3d": 79, "F 2p": 18, "O 2p": 1, "the rest": 2}, "shares_within_0.3_eV_of_the_conduction_band_bottom_percent": {"V 3d": 85, "F 2p": 10, "O 2p": 3, "the rest": 2}, "shares_of_the_highest_filled_state_percent": {"V 3d": 78, "F 2p": 19, "the rest": 3}, "shares_of_the_lowest_empty_state_percent": {"V 3d": 85, "F 2p": 9, "O 2p": 5, "the rest": 1}, "other_spins_edge_below_the_valence_band_top_eV": 3.01, "other_spins_edge_above_the_conduction_band_bottom_eV": 1.08, "top_and_bottom_have_opposite_spins": false}, "ground_state": {"method": "r²SCAN+U", "program": "our DFT code", "energy_above_hull_meV_per_atom": 1, "magnetic_order": "ferromagnetic"}, "notes_on_the_results": {"notes": ["The remaining notes are on the crystal's structure and ground state.", "The electrons with a U may settle in several states, and this is the lowest that a search found in this cell."]}, "run_times": {"this_property": ["Our DFT code, r²SCAN+U single point with density of states (16 atoms, 100 k-points, 968-point k-mesh for the density of states, spin-polarised): 3.0 min on 16 vCPUs (AMD EPYC)."]}}